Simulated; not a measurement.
{"formula": "SrPt5", "space_group": "P6/mmm", "property": "surface energy and work function", "of": {"face": "(0 0 0 1)", "terminations": ["SrPt2, with 3 Pt at 2.18 Å beneath it as cut", "3 Pt, with SrPt2 at 2.18 Å beneath it as cut"]}, "method": {"name": "r²SCAN on a slab", "program": "dft", "known_error": "In our r²SCAN tests, work functions were 0.2 eV too low on average and up to 0.7 (37 faces of 16 crystals), and five elements' mean surface energies within 21% of measurement; compounds' are untested."}, "notes": ["The surface stress is rough: in our test on one face of a metal, it went from 0.8 to 1.9 N/m with the mesh and the thickness.", "The cut breaks 23.3 Pt–Pt (2.69 Å) and 23.3 Sr–Pt (3.49 Å) bonds per nm², for the two new faces together.", "The slab's two sides differ, so its energy and stress are their means, and any pair of numbers is in the order of the terminations.", "The slab is bare and stoichiometric. A learned potential (PET-OMat) chose its cut and starting positions, from which r²SCAN relaxed it, with its middle held. A reconstruction may have been missed, and no other thickness was tried.", "The values leave out spin–orbit coupling."], "structure": {"cell": {"a": 5.453, "c": 4.354}, "sites": [["Sr", "1a", 0, 0, 0], ["Pt", "2c", "1/3", "2/3", 0], ["Pt", "3g", 0.5, 0, 0.5]], "relaxed_in": "r²SCAN", "starting_structure": "a measured one from the Crystallography Open Database", "slab": {"atoms": 24, "thickness_A": 17.4, "surface_cell": {"a": 5.45, "b": 5.45, "gamma": 120.0}}}, "values": {"mean_surface_energy_J_per_m2": 1.9, "work_function_eV": [4.26, 5.57], "mean_tensile_surface_stress_averaged_over_directions_N_per_m": 1.8, "outer_atoms_move_out_from_slab_middle_A": [{"Sr": -0.14, "Pt": -0.01}, {"Pt": -0.07}]}, "ground_state": {"method": "r²SCAN", "program": "dft", "energy_above_hull_meV_per_atom": 0, "magnetic_order": "none"}, "run_times": {"this_property": ["The learned potential PET-OMat, first guess at the structure, which DFT may not use (6 atoms): 8 s on 4 vCPUs (AMD EPYC).", "The learned potential PET-OMat, screening and relaxations of candidate slabs, 3 runs (at most 112 atoms): from 45 s (1 face) to 3.0 min (12 faces) on 16 vCPUs (AMD EPYC), summing to 4.5 min.", "r²SCAN relaxation in a fixed cell, 6 runs (cell with vacuum): from 73 s (24 atoms, 49 k-points, 4 steps) to 89 min (60 atoms, 24 k-points, 6 steps) on 16 vCPUs (AMD EPYC), summing to 2.4 h.", "r²SCAN single point, 8 runs: from 34 s (24 atoms, 100 k-points, cell with vacuum) to 34 min (60 atoms, 48 k-points, cell with vacuum) on 16 vCPUs, summing to 80 min.", "r²SCAN single point, 3 runs (6 atoms): from 16 s (1,500 k-points) to 1.9 min (2,100 k-points) on 4 vCPUs (Intel Xeon), summing to 3.5 min.", "Together these used 61 vCPU-hours.", "These runs were for 6 cuts of its faces together."]}}